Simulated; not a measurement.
{"formula": "SrNiPdO4", "space_group": "Imma", "property": "refractive index and optical absorption", "method": {"name": "r²SCAN+U by independent particles, moved to HSE06's gap, without excitons, local fields, phonons or spin–orbit coupling", "program": "dft", "known_error": "We have no test on magnets, and in our tests on 54 other crystals with direct gaps over 1.2 eV, it missed the refractive index measured below the gap by 3% on average."}, "notes": ["In a magnet one shift for all transitions is crude, and those within an ion's own shell, which colour many such crystals, are missing.", "The onsets share the error of HSE06's gap. In our tests on 44 magnetic insulators of 3d metals, HSE06 missed the measured gap, mostly an edge of absorption, by 0.7 eV on average, and was usually too wide.", "Coordinates of k are in the reciprocal axes of the conventional cell.", "The remaining notes are on the crystal's structure and ground state.", "In our tests on oxides of divalent Mn or Ni, the gap in r²SCAN with a U was mostly too narrow, by up to 1.8 eV.", "r²SCAN+U can choose the wrong magnetic order, or give one to a crystal that really has none."], "caution": "The crystal's structure or ground state is in some doubt; see the notes after the results.", "structure": {"cell": {"a": 6.095, "b": 6.147, "c": 9.713}, "sites": [["Sr", "4e", 0, 0.25, 0.6364], ["Ni", "4c", 0.25, 0.25, 0.25], ["Pd", "4a", 0, 0, 0], ["O", "8h", 0, 0.0273, 0.208], ["O", "8i", 0.213, 0.25, 0.0241]], "relaxed_in": "r²SCAN+U (U = 2.4 eV on Ni)", "starting_structure": "a calculated one from the Alexandria database"}, "values": {"refractive_index_at_long_wavelengths": 2.35, "electronic_permittivity": 5.52, "refractive_index_at_589_nm": 2.54, "refractive_index_at_589_nm_by_polarisation": {"along a": 2.36, "along b": 2.6, "along c": 2.65}, "birefringence_at_long_wavelengths": 0.217, "birefringence_at_589_nm": 0.288, "abbe_number": null, "onset_of_direct_absorption_at_1_per_μm_eV": 2.4, "onset_above_band_gap_eV": 0.73, "onset_of_direct_absorption_at_10_per_μm_eV": 3.2, "direct_absorption_at_589_nm_per_μm": 0, "efficiency_of_an_ideal_solar_cell_0.5_μm_thick_by_direct_absorption_percent": 9.5}, "ground_state": {"method": "r²SCAN+U", "program": "dft", "energy_above_hull_meV_per_atom": 102, "magnetic_order": "ferromagnetic", "kind_of_order_is_decided_in_this_method": false}, "notes_on_the_results": {"notes": ["Every transition is moved up by 1.01 eV, which makes the least direct gap 2.07 eV, as in HSE06. The band gap in HSE06 is 1.68 eV, and without phonons nothing is absorbed between the two.", "The transition across r²SCAN+U's least direct gap, at the zone-boundary point k = (0, 0, 1), is forbidden or nearly so: its Kane energy 2|p|²/m is under 0.01 eV. The first transition at that point whose mean Kane energy is 1 eV or more lies 2.00 eV higher.", "Direct absorption that is under 1 per μm, but can still matter in a thick piece, begins at the least direct gap of 2.07 eV.", "Some polarisation reaches 1 per μm at 2.36 eV, and at 2.45 eV all of them do, a spread of 0.09 eV. By axis, it is first reached at 2.40 eV along a, 2.36 eV along b and 2.45 eV along c.", "Up to 9 eV, the mean ε₂, smoothed, has a peak of 8.6 at 4.7 eV.", "The mean index rises by 0.1177 from 656 to 486 nm, for an Abbe number of 13.1, which doesn't count, since the crystal absorbs at or near those wavelengths.", "Sunlight (AM1.5G) offers 23.2 mA/cm² above the band gap of 1.68 eV, of which a film 500 nm thick on a mirror, with no reflection at its front, absorbs 7.7 by direct transitions. With only the radiative loss of a perfect absorber with that gap, a film's efficiency would be 9.5%. With so indirect a gap a real film also absorbs with a phonon's help, as silicon does, and could be far more efficient.", "The remaining notes are on the crystal's structure and ground state.", "The magnetic order is undecided, since the lowest states are too close to rank with confidence.", "The gap depends on the order: in r²SCAN+U and on the same k-points, another state, with opposed spins and no net moment, has a gap that is 0.13 eV wider."]}, "run_times": {"this_property": ["HSE06 single point with band energies (14 atoms, 48 k-points, bands at 6 k-points, spin-polarised): 42 s on 16 vCPUs (AMD EPYC).", "r²SCAN+U single point with independent-particle optics, 2 runs (14 atoms, 6×6×6 k-mesh, spin-polarised): 29 s (1 k-point for the optics, 49 empty bands) and 7.0 min (71 empty bands) on 16 vCPUs (AMD EPYC).", "Together these used 2.2 vCPU-hours."]}}